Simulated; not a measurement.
{"formula": "K2CuPu3O12", "space_group": "C2/m", "property": "band gap", "method": {"name": "HSE06, without phonons or spin–orbit coupling", "program": "dft", "known_error": "We have no test on such magnets, and in our tests on four magnetic dioxides of actinides HSE06 missed the measured gap by 0.3 eV on average."}, "notes": ["Whether the gap is direct is judged in the zone of the magnetic cell, which is twice as large as the crystal's primitive cell and folds its bands.", "Spin–orbit coupling, which is left out, splits a partly filled f shell, and may change this gap markedly.", "The remaining notes are on the crystal's structure and ground state.", "A partly filled 5f shell has several states in r²SCAN, and a calculation can end in one that is up to 0.1 eV per atom above the lowest, with another gap and another ranking of the magnetic orders. An order of the 5f electrons can distort a crystal far more here than it really does: in our tests it strained a cubic one by 3.5%.", "r²SCAN puts the filled 5f levels of plutonium too high and the empty ones too low, so the real gap may be much wider than r²SCAN's, as it was by 1.5 to 2 eV in our tests of three dioxides.", "r²SCAN can choose the wrong magnetic order, or give one to a crystal that really has none."], "caution": "The crystal's structure or ground state is in some doubt; see the notes after the results.", "structure": {"cell": {"a": 11.286, "b": 7.779, "c": 7.68, "beta": 119.72}, "sites": [["K", "4i", 0.4149, 0, 0.7076], ["Cu", "2a", 0, 0, 0], ["Pu", "2c", 0, 0, 0.5], ["Pu", "4e", 0.25, 0.25, 0], ["O", "4i", 0.1465, 0, 0.4739], ["O", "4i", 0.3203, 0, 0.9963], ["O", "8j", 0.0934, 0.2151, 0.7284], ["O", "8j", 0.138, 0.1719, 0.1075]], "relaxed_in": "r²SCAN", "starting_structure": "a calculated one from the Alexandria database"}, "values": {"band_gap_eV": 2.29, "gap_type": "direct", "least_direct_gap_eV": 2.29, "band_gap_with_spin_orbit_eV": null}, "ground_state": {"method": "r²SCAN", "program": "dft", "energy_above_hull_meV_per_atom": 76, "band_gap_eV": 0.84, "band_gap_with_spin_orbit_eV": 0.76, "magnetic_order": "antiferromagnetic", "kind_of_order_is_decided_in_this_method": false}, "notes_on_the_results": {"notes": ["HSE06 with spin–orbit coupling isn't set up here for magnets. The change that the coupling makes in r²SCAN would leave a gap of 2.21 eV, but what it does to this partly filled shell there needn't hold in HSE06.", "The remaining notes are on the crystal's structure and ground state.", "The crystal's relaxation began in space group R-3m with 18 atoms in the primitive cell, and didn't keep that symmetry.", "The ground state's moments on plutonium are the spins alone, without the orbital moments that spin–orbit coupling brings. The real moments on plutonium, and their order, may be quite different, or they may vanish.", "The magnetic order is undecided, since the runs disagree on how the lowest states rank.", "Against the structure on which the magnetic orders were first compared, the lowest one's relaxation strains the crystal by up to 7.5% and shifts atoms by up to 0.74 Å."]}, "run_times": {"this_property": ["HSE06 single point with band energies, 2 runs (36 atoms, 15 k-points, bands at 6 k-points, spin-polarised): 31 to 74 min each on 32 vCPUs (Intel Xeon).", "PBEsol+U single point, 2 runs (36 atoms, 9 k-points, spin-polarised): 1.9 to 2.9 min each on 4 vCPUs (Intel Xeon).", "PBEsol+U single point (36 atoms, 9 k-points, spin-polarised): 2.2 min on 16 vCPUs (Intel Xeon).", "PBEsol+U search for the lowest filling of the orbitals (36 atoms, 9 k-points, spin-polarised, light settings): 6.0 min on 16 vCPUs (Intel Xeon).", "Together these used 59 vCPU-hours."]}}